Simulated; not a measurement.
{"formula": "TbAgSe2", "space_group": "I4_1md", "property": "dielectric response", "method": {"name": "r²SCAN perturbation theory, at 0 K", "program": "our DFT code", "known_error": "In our tests against measurements, in r²SCAN, electronic permittivities over 5, in transition metals' compounds, were typically 16% too high (12 crystals), but no tested crystal had 4f in the core without being an oxide."}, "notes": ["In our tests on crystals that have gaps under 1.5 eV and no Pb or Bi, the electronic permittivity was up to 40% off.", "The indices and the reflectance, at normal incidence, hold well below the gap and above the vibrations, and the polarisability is by Clausius and Mossotti's relation. A single permittivity is a mean over directions, and the single index and the reflectance follow from the mean electronic permittivity. The principal indices are listed lowest first, and the birefringence is their spread.", "Tensors have x along a and y in the plane of a and b, and a Born tensor is that of the atom at its site's listed position, with a row for each direction of the field. An element's sites are numbered in the structure's order.", "The listed frequencies are harmonic, at Γ and transverse, with each degenerate set given once, and a negative one is imaginary. Stability away from Γ wasn't calculated.", "The remaining notes are on the crystal's structure and ground state.", "Tb is calculated as trivalent, with its 4f electrons held in the core, so their moment and levels are left out. Its PAW file is pslibrary's, regenerated with an added f projector that was set by agreement with VASP.", "r²SCAN puts Cu's and Ag's filled d levels too high, so such a compound's gap is typically 0.6 to 1.1 eV too narrow, and can close."], "caution": "The crystal's structure or ground state is in some doubt; see the notes after the results.", "values": {"static_permittivity": null, "electronic_permittivity": 7.99, "ionic_permittivity": null, "refractive_index": 2.83, "principal_refractive_indices": [2.724, 2.876, 2.876], "birefringence": 0.152, "reflectance_below_the_gap": 0.228, "electronic_polarisability_Å3_per_formula_unit": 16.6, "static_permittivity_tensor": null, "electronic_permittivity_tensor": [[8.27, 0, 0], [0, 8.27, 0], [0, 0, 7.42]], "born_charges_e": [{"site": "Ag", "mean": 1.43, "tensor": [[1.51, 0, 0], [0, 1.57, 0], [0, 0, 1.21]]}, {"site": "Tb", "mean": 4.34, "tensor": [[4.5, 0, 0], [0, 4.49, 0], [0, 0, 4.03]]}, {"site": "Se1", "mean": -2.84, "tensor": [[-3.85, 0, 0], [0, -2.04, 0], [0, 0, -2.64]]}, {"site": "Se2", "mean": -2.93, "tensor": [[-2.07, 0, 0], [0, -4.11, 0], [0, 0, -2.6]]}], "infrared_active_frequencies_cm-1": [-22, -6, 48, 54, 86, 104, 130, 140, 173, 186], "permittivity_that_each_adds": null, "other_optical_frequencies_cm-1": [43, 91, 145, 161], "highest_polar_longitudinal_frequency_cm-1": 219}, "structure": {"cell": {"a": 5.677, "c": 12.34}, "sites": [["Ag", "4a", 0, 0, 0], ["Tb", "4a", 0, 0, 0.4642], ["Se", "4a", 0, 0, 0.2293], ["Se", "4a", 0, 0, 0.6956]], "relaxed_in": "r²SCAN", "starting_structure": "a calculated one from the Materials Project"}, "ground_state": {"method": "r²SCAN", "program": "our DFT code", "energy_above_hull_meV_per_atom": 39, "magnetic_order_without_4f_moments": "none"}, "notes_on_the_results": {"notes": ["The static permittivity is too unsure to count as a result. A vibration at Γ is imaginary, at 22i cm⁻¹, so in r²SCAN the crystal would distort, unless zero-point motion or heat holds it. The ions' response holds only at a minimum. Moving the atoms along the vibration at 22i cm⁻¹ would lower the space group to Cc or Cm, or further, depending on how its components are combined. From the electrons and the real vibrations alone, the static permittivity would be 22.8 in the plane of a and b and 18.5 along c, with a mean of 21.4. That leaves out a polar vibration that came out imaginary or at zero, so a real crystal's value may be far higher for a field along that vibration's dipole.", "The lowest optical vibration's kinetic energy is 79% Ag and 11% Se, and the highest one's 85% Se and 14% Tb.", "The remaining notes are on the crystal's structure and ground state.", "The crystal's relaxation moved far from the starting structure.", "The crystal lies 39 meV per atom above another structure of this formula, one built by analogy with a form of TbAgTe₂, in space group P-42_1m."]}, "run_times": {"this_property": ["Our DFT code, r²SCAN DFPT Γ-point phonons, permittivity and Born charges with their ground state (8 atoms, 75 k-points, 144-point k-mesh for the field's response in a reduced basis): 4.2 min on 16 vCPUs (AMD EPYC).", "Our DFT code, r²SCAN DFPT permittivity and Born charges with their ground state (8 atoms, 288 k-points, 1,152-point k-mesh for the field's response in a reduced basis): 3.7 min on 16 vCPUs (AMD EPYC).", "Our DFT code, r²SCAN DFPT Γ-point phonons with their ground state (8 atoms, 288 k-points): 6.2 min on 16 vCPUs (AMD EPYC).", "Together these used 3.7 vCPU-hours."]}}